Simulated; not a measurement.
{"subject": "SnO₂ with Ti on 4.17% of the Sn sites (1.1×10²¹ cm⁻³)", "series": ["Dopants on 4.17% of the Sn sites of SnO₂ (1.1×10²¹ cm⁻³)", "Ti on Sn in SnO₂"], "host": {"name": "SnO₂", "space_group": "P4_2/mnm", "conventional_vectors_ang": {"a": [4.759, 0.0, 0.0], "b": [0.0, 4.759, 0.0], "c": [0.0, 0.0, 3.201]}, "about": "Its lattice was relaxed beforehand in our DFT code, with r²SCAN.", "conduction_edge_at": "Γ", "valence_edge_at": "Γ"}, "cell": {"about": "One neutral dopant in a periodic cell with the undoped lattice, so the dopants form an ordered array, all of them substitutional, with no pairs, clusters or compensating defects. It doesn't show whether so much can be dissolved, or how much of it would be active in a real sample. In particular, one neutral dopant can't form a negative DX centre by taking another's electron.", "formula": "Sn23O48Ti", "nearest_dopants_apart_ang": 9.5, "vectors_ang": [[0.0, 9.519, 0.0], [-9.519, 0.0, 0.0], [4.759, 4.759, 9.603]]}, "structure": {"method": "r²SCAN in VASP 6.6.1 (our patched build), on a k-mesh of 3×3×3, through Γ, with our own optimiser. PBEsol first relaxed 6 starts with no symmetry in a cell of 72 atoms: the dopant on its site, with its neighbours moved out or in, with a bond broken in either of two ways, and shaken. r²SCAN then relaxed the lowest few there, each with the symmetry that it nearly had, and the best once more with no symmetry and a bond stretched. A form with less symmetry is taken only if it's lower by about 0.03 eV. In r²SCAN, a dopant whose valence differs from the replaced atom's began with a moment, and unless one is given lost it, or was lower without it. A hybrid's own relaxation, which wasn't run, might trap a carrier that this leaves free.", "site": "Sn site, beside 6 O", "point_group": "mmm", "keeps_the_site's_symmetry": true, "dopant's_move_ang": 0.0, "bonds_ang": ["O 1.985", "O 1.985", "O 1.985", "O 1.985", "O 2.001", "O 2.001"], "the_replaced_atom's_bonds_ang": ["O 2.058", "O 2.058", "O 2.067", "O 2.067", "O 2.067", "O 2.067"], "atoms_near_the_dopant_ang": ["Ti 0.000 0.000 0.000", "O -0.903 0.903 1.520", "O -0.903 0.903 -1.520", "O 0.903 -0.903 1.520", "O 0.903 -0.903 -1.520", "O 1.415 1.415 0.000", "O -1.415 -1.415 0.000", "Sn 0.000 0.000 -3.169", "Sn 0.000 0.000 3.169", "O -3.322 1.468 0.000", "O -1.468 3.322 0.000", "O 1.468 -3.322 0.000", "O 3.322 -1.468 0.000", "Sn 2.365 2.364 1.590", "Sn 2.364 2.364 -1.590", "Sn -2.364 -2.364 1.590", "Sn -2.364 -2.365 -1.590", "Sn -2.370 2.370 1.592", "Sn -2.370 2.370 -1.593", "Sn 2.370 -2.370 1.592", "Sn 2.370 -2.370 -1.593", "O 1.448 1.448 -3.196", "O -1.448 -1.448 3.196", "O -1.448 -1.448 -3.196", "O 1.448 1.448 3.196"]}, "lattice_strain": {"method": "r²SCAN in VASP 6.6.1 (our patched build): the doped cell's stress, less the undoped cell's and corrected for the plane waves' cutoff and the forces left on its atoms, over the host's stiffness. This is the strain that would free the cell, to first order, averaged over the dopant's orientations. It includes the free carriers' own effect. The bands below are at the undoped lattice, and the gap's further change is the undoped host's under this strain, in r²SCAN.", "known_error": "Against measured lattices, for 17 dopants in Si, Ge, diamond, GaAs, GaSb and two oxides, the median error in the strain over the dopants' density was 0.25 Å³, or 9%, with every sign right, which passed our check. In those oxides, Nb's in SrTiO₃ was 1% too large, and Sn's in In₂O₃ 37% too small. It has no layered host.", "mean_linear_strain_percent": -0.184, "by_axis_percent": {"across c": -0.136, "along c": -0.28}, "linear_strain_over_the_dopants'_density_ang3": -1.6, "gap's_further_change_eV": 0.068}, "bands": {"method": "Each method is a self-consistent run in VASP 6.6.1 (our patched build) on the structure above, with a Gaussian smearing of 0.08 eV and no spin–orbit coupling. Our own script unfolds its orbitals by projecting them on the host's Bloch states. A doped cell's band edge is where most of the weight of the host's edge state has gone, so the dopant's own states may lie in the gap beyond it. Where the dopant splits degenerate states, an edge or valley is the mean of those that fold onto one k-point of the cell. Changes are from the same cell with no dopant, and an edge's own shift is against the mean potential at the cores of the host's atoms beyond the dopant's neighbours. A share on an atom is that of the weight within all the atoms' spheres. Carriers count as free where over half of their orbital (or 35%, if that gives a whole number of them) lies on the host's few states nearest the edge, or nearly all on its nearest dozen, and the edge itself holds some. Two filled orbitals that share one such state evenly count as one. The plane waves reach 430 eV, with the PAW files O_GW, Sn_d and Ti_sv. The array folds host states near the conduction edge onto each other, and the dopant's self-consistent potential mixes them. The scattering potential is the root-mean-square matrix element between those that first become nearly level, about 1.50 eV from the edge and 0.65 Å⁻¹ apart, times the cell's volume. Where a second band is nearly level at the same wavevector, the mean includes the element with it too, which may be zero by symmetry. In the Born approximation the rate of scattering between them goes as its square. It isn't a mobility, and says nothing of scattering between other states. It's left out where the dopant mixes them strongly with further levels. Levels are from the doped cell's valence edge, and their ranges are over the k-points that were run. The dopant's own are the states with over a quarter of their weight on it, within the energies that were looked at.", "known_error": "For 11 isovalent dopants in tetrahedral hosts and In₂O₃, HSE06's change of gap, with the lattice free, always had the measured sign, and a median error of 0.02 eV, or 18% (15 to 34% in the meta-GGAs). It missed our check on the differences between one host's dopants. In our tests on F in ZnO and Al in Si, a cutoff of 620 eV with finer grids moved the meta-GGAs' change of gap, Fermi level and mass by at most 1%. For Al in 54 atoms of Si, a finer k-mesh moved HSE06's by 3%, 1% and under 1%. The array's shape matters. For 147 dopants in two shapes of cell, scaled to one concentration, r²SCAN's change of gap differed by a median of 0.012 eV (28% of it), and for one in ten by over 0.04 eV, or more than its own size.", "HSE06, a screened hybrid": {"k_mesh": "2×2×2, shifted off Γ", "spin": "It was run without spin.", "outcome": "It gives no free carriers.", "undoped_gap_eV": 2.828, "gap_change_eV": 0.101, "conduction_edge": {"shift_eV": 0.146, "weight_kept_percent": 95, "on_the_dopant_percent": 0.6}, "valence_edge": {"shift_eV": 0.045, "weight_kept_percent": 98, "on_the_dopant_percent": 0.0}, "gap_between_the_cell's_filled_and_empty_bands_at_the_k_points_run_eV": 2.929, "conduction_band_at_the_level_that_one_electron_for_each_dopant_would_reach": {"slope_over_the_undoped_band's": 0.91, "with_only_the_seven_nearest_put_down_to_the_array": 0.9, "with_the_array's_own_slowing": 0.87, "weight_kept_percent": 78, "on_the_dopant_percent": 7.8, "mostly_in_its_shell": "d", "on_the_replaced_atom_when_undoped_percent": 2.3}, "scattering_potential_for_electrons_eV_ang3": 100.0, "dopant's_own_levels": [{"shell": "d", "lies": "in the conduction band", "mean_eV": 4.27, "range_eV": [4.23, 4.3], "filled_percent": 0, "on_the_dopant_percent": 74}, {"shell": "d", "lies": "in the conduction band", "mean_eV": 4.78, "range_eV": [4.66, 4.87], "filled_percent": 0, "on_the_dopant_percent": 82}], "energies_looked_at_eV": [-1.1, 6.4]}, "r²SCAN, a meta-GGA": {"k_mesh": "4×4×4, shifted off Γ", "spin": "It was run without spin.", "outcome": "It gives no free carriers.", "undoped_gap_eV": 1.787, "gap_change_eV": 0.11, "conduction_edge": {"shift_eV": 0.146, "weight_kept_percent": 95, "on_the_dopant_percent": 0.8}, "valence_edge": {"shift_eV": 0.035, "weight_kept_percent": 99, "on_the_dopant_percent": 0.0}, "gap_between_the_cell's_filled_and_empty_bands_at_the_k_points_run_eV": 1.898, "conduction_band_at_the_level_that_one_electron_for_each_dopant_would_reach": {"slope_over_the_undoped_band's": 0.94, "with_only_the_seven_nearest_put_down_to_the_array": 0.94, "with_the_array's_own_slowing": 0.91, "weight_kept_percent": 95, "on_the_dopant_percent": 1.2, "mostly_in_its_shell": "d", "on_the_replaced_atom_when_undoped_percent": 2.2}, "scattering_potential_for_electrons_eV_ang3": 84.0, "dopant's_own_levels": [{"shell": "d", "lies": "in the conduction band", "mean_eV": 2.91, "range_eV": [2.87, 2.94], "filled_percent": 0, "on_the_dopant_percent": 81}, {"shell": "d", "lies": "in the conduction band", "mean_eV": 3.46, "range_eV": [3.33, 3.54], "filled_percent": 0, "on_the_dopant_percent": 79}, {"shell": "d", "lies": "in the conduction band", "mean_eV": 5.28, "range_eV": [4.85, 5.68], "filled_percent": 0, "on_the_dopant_percent": 36}], "energies_looked_at_eV": [-1.2, 5.4]}, "TASK, a meta-GGA made for band gaps": {"k_mesh": "4×4×4, shifted off Γ", "spin": "It was run without spin.", "outcome": "It gives no free carriers.", "undoped_gap_eV": 2.653, "gap_change_eV": 0.107, "conduction_edge": {"shift_eV": 0.144, "weight_kept_percent": 95, "on_the_dopant_percent": 0.6}, "valence_edge": {"shift_eV": 0.038, "weight_kept_percent": 99, "on_the_dopant_percent": 0.0}, "gap_between_the_cell's_filled_and_empty_bands_at_the_k_points_run_eV": 2.76, "scattering_potential_for_electrons_eV_ang3": 90.0, "dopant's_own_levels": [{"shell": "d", "lies": "in the conduction band", "mean_eV": 3.38, "range_eV": [3.35, 3.39], "filled_percent": 0, "on_the_dopant_percent": 84}, {"shell": "d", "lies": "in the conduction band", "mean_eV": 3.86, "range_eV": [3.79, 3.9], "filled_percent": 0, "on_the_dopant_percent": 85}, {"shell": "d", "lies": "in the conduction band", "mean_eV": 5.61, "range_eV": [5.13, 6.12], "filled_percent": 0, "on_the_dopant_percent": 44}], "energies_looked_at_eV": [-1.2, 6.3]}, "LAK, a meta-GGA made for gaps and bonding": {"k_mesh": "4×4×4, shifted off Γ", "spin": "It was run without spin.", "outcome": "It gives no free carriers.", "undoped_gap_eV": 2.197, "gap_change_eV": 0.097, "conduction_edge": {"shift_eV": 0.135, "weight_kept_percent": 95, "on_the_dopant_percent": 0.8}, "valence_edge": {"shift_eV": 0.038, "weight_kept_percent": 99, "on_the_dopant_percent": 0.0}, "gap_between_the_cell's_filled_and_empty_bands_at_the_k_points_run_eV": 2.294, "conduction_band_at_the_level_that_one_electron_for_each_dopant_would_reach": {"slope_over_the_undoped_band's": 0.93, "with_only_the_seven_nearest_put_down_to_the_array": 0.93, "with_the_array's_own_slowing": 0.91, "weight_kept_percent": 93, "on_the_dopant_percent": 1.7, "mostly_in_its_shell": "d", "on_the_replaced_atom_when_undoped_percent": 2.3}, "scattering_potential_for_electrons_eV_ang3": 83.0, "dopant's_own_levels": [{"shell": "d", "lies": "in the conduction band", "mean_eV": 3.11, "range_eV": [3.09, 3.17], "filled_percent": 0, "on_the_dopant_percent": 82}, {"shell": "d", "lies": "in the conduction band", "mean_eV": 3.63, "range_eV": [3.51, 3.74], "filled_percent": 0, "on_the_dopant_percent": 80}, {"shell": "d", "lies": "in the conduction band", "mean_eV": 5.48, "range_eV": [5.06, 5.86], "filled_percent": 0, "on_the_dopant_percent": 40}], "energies_looked_at_eV": [-1.2, 5.8]}, "agreement": "The methods agree on the number of free carriers. At the undoped lattice the gap widens in HSE06, r²SCAN, TASK and LAK."}, "run_times": ["PBEsol relaxation of a doped cell in VASP, 6 runs (72 atoms): 306 to 1,135 s each on 8 vCPUs (AMD EPYC, Intel Xeon).", "r²SCAN relaxation of a doped cell in VASP, 3 runs (72 atoms): 1,843 to 2,327 s each on 32 vCPUs (AMD EPYC).", "r²SCAN stress of the doped cell in VASP (72 atoms): 842 s on 32 vCPUs (AMD EPYC).", "r²SCAN stress of the undoped cell in VASP (72 atoms): 1,057 s on 32 vCPUs (AMD EPYC).", "r²SCAN bands of the doped cell in VASP (72 atoms): 1,144 s on 32 vCPUs (Intel Xeon).", "r²SCAN bands of the undoped cell in VASP (72 atoms): 1,164 s on 32 vCPUs (AMD EPYC).", "TASK bands of the doped cell in VASP (72 atoms): 928 s on 32 vCPUs (AMD EPYC).", "TASK bands of the undoped cell in VASP (72 atoms): 666 s on 32 vCPUs (AMD EPYC).", "LAK bands of the doped cell in VASP (72 atoms): 706 s on 32 vCPUs (AMD EPYC).", "LAK bands of the undoped cell in VASP (72 atoms): 1,071 s on 32 vCPUs (Intel Xeon).", "HSE06 bands of the doped cell in VASP (72 atoms): 11,999 s on 32 vCPUs (AMD EPYC).", "HSE06 bands of the undoped cell in VASP (72 atoms): 6,934 s on 32 vCPUs (AMD EPYC)."]}